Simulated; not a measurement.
{"formula": "Mg2MoRh3", "space_group": "P4/mmm", "property": "optical response and colour of a metal", "method": {"name": "r²SCAN", "program": "dft", "known_error": "In our tests on 21 metals, its reflectance near 633 nm missed the measured one by 4 percentage points in the median, but by 19 to 28 in copper, TiN and AuAl₂, and in an earlier test by 38 in VN."}, "notes": ["The spectrum is that of independent particles, without local fields or spin–orbit coupling. The free electrons' damping isn't calculated, but taken as 0.1 eV. The transitions between bands are smeared by 0.1 eV, and their lifetimes, which would smooth peaks and dips, are left out.", "A reflectance is a flat surface's at normal incidence, and the colour is that of its mirror reflection in daylight. They and ε are means over polarisations. The film is free-standing and has that mean ε, and the sunlight is AM1.5G. The sphere is far smaller than the wavelength, and a value for a range is a mean over photon energy.", "The lowest plasmon is taken as the first energy at which ε₁ rises through zero with an ε₂ under 2, or under 5 if that zero is sharp. The strongest peak of energy loss can lie far higher. Over 8 eV ε₁ often grazes zero, so the plasmon can be many eV wide, and another zero could have counted. Its energy hasn't been tested against measurement."], "structure": {"cell": {"a": 2.934, "c": 10.194}, "sites": [["Mg", "2g", 0, 0, 0.3393], ["Mo", "1a", 0, 0, 0], ["Rh", "1d", 0.5, 0.5, 0.5], ["Rh", "2h", 0.5, 0.5, 0.168]], "relaxed_in": "r²SCAN", "starting_structure": "a calculated one from the Alexandria database"}, "values": {"unscreened_plasma_energy_of_free_electrons_eV": 5.86, "least_unscreened_plasma_energy_over_polarisations_eV": 5.33, "polarisation_of_plasmon_and_onset": "across c", "lowest_plasmon_eV": 12.66, "interband_onset_eV": null, "reflectance_percent": {"450 nm": 56, "550 nm": 60, "633 nm": 65, "650 nm": 65}, "permittivity_at_633_nm": {"ε1": -8.9, "ε2": 25}, "interband_ε2": {"0.5 eV": 42, "0.75 eV": 29, "1 eV": 36, "1.25 eV": 41, "1.5 eV": 32, "2 eV": 24, "3 eV": 14, "5 eV": 7.2}, "plasmonic_quality_−ε1/ε2_at_633_nm": 0.36, "colour_CIELAB": {"L*": 82, "a*": 2, "b*": 4, "C*": 5}, "sunlight_absorbed_by_an_opaque_piece_percent": 35, "daylight_through_a_10_nm_film_percent": 20, "width_of_hyperbolic_range_eV": 0.0, "absorption_of_a_small_sphere_in_water_um2_per_um3": {"400 to 700 nm": 14, "700 to 1350 nm": 4.0}, "mean_interband_ε2_from_800_to_2500_nm": 35}, "ground_state": {"method": "r²SCAN", "program": "dft", "energy_above_hull_meV_per_atom": 69, "magnetic_order": "none"}, "notes_on_the_results": {"notes": ["The free electrons' plasma energy is 5.86 eV (6.1 across c and 5.3 along c). The plasmon is given for light polarised across c, where the crystal conducts best. That polarisation's ε₁ first rises through zero at 9.06 eV, but with an ε₂ of 2.2 that is too damped to count as a plasmon. With such a loss a zero counts only if its width is under a fifth of its energy, and this one's width is 3.68 eV. The lowest zero that is sharp, or has little loss, is the plasmon at 12.66 eV.", "Up to 8 eV, the mean ε₂ of the transitions between bands has a local peak of 41 at 1.2 eV. For light polarised across c, the ε₂ of the transitions between bands is already over 1 at 0.3 eV, the lowest energy that is looked at, so no onset is given. A clear window, in which it stays under 1 just above the plasmon, is looked for only where the plasmon lies under 5 eV.", "The absorption of a small sphere of it in water has no strong, clear peak between 0.5 and 5 eV, but rises to 74 μm² per μm³ by 5 eV. The sphere's plasmon needs ε₁ near −3.5 and a small ε₂.", "From 2.96 eV to 3.37 eV, ε₁ is negative for one polarisation and positive for another. But to count as hyperbolic it has to be larger in size than ε₂ in both, and no such range is 0.05 eV wide. Within that stretch it comes nearest at 3.16 eV, where ε is −5.5 + 14i across c and 3.2 + 15i along c."]}, "run_times": {"this_property": ["r²SCAN single point with independent-particle optics (6 atoms, 726 k-points, 363-point k-mesh for the optics, 92 bands, k·p interpolation between the k-points): 47 s on 4 vCPUs (AMD EPYC)."]}}